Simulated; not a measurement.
{"film": "amorphous In–Ga oxide (In:Ga = 1:2)", "defect": "an oxygen vacancy", "method": "Plane-wave PAW DFT in VASP 6.6.1, with the potentials In_d, Ga_d_GW, Zn, O and H, at 450 eV, in a periodic amorphous cell of about 72 metal atoms, made self-consistent at the one k-point (¼, ¼, ¼). Each run begins with a rough one in PBEsol, which in a charged cell gives a BRMIX warning, as it starts from neutral atoms. Every run is a single point at a structure that r²SCAN relaxed in our DFT code, in a cell that a learned potential had quenched. A defect's structure is a minimum from a search about one site. It needn't be the lowest there, nor its charge the stable one. The cell has one defect for about 100 O, and a uniform background cancels any charge. Its O are matched to the perfect film's by the least movement, which also names any vacant site, and a distance from the defect is from the nearest of that site and its H. r²SCAN and LAK are meta-GGAs, and HSE06 is a screened hybrid. A hyperfine coupling, as ESR or ENDOR sees it, is between the cell's one unpaired electron and a nucleus, with the atoms at rest, scalar relativity and no spin–orbit coupling. It has an isotropic (Fermi contact) part and a dipolar one, and its principal values include both. The core's polarisation is included for O, and left out for the metals. The nuclear g-factors are 5.586 for ¹H, −0.758 for ¹⁷O, 1.231 for ¹¹⁵In, 1.344 for ⁶⁹Ga and 0.350 for ⁶⁷Zn, from PySCF's table. An atom's spin is that within its own sphere, so the atoms' spins add up to less than one, and H's small sphere holds only about 37% of a neutral H atom's. The spread is the share of the atoms over which the spin lies, by the participation ratio of their spins' sizes. The pattern's standard deviation is that in field of all the ESR lines together, resolved splittings included, from the couplings of all the cell's In, Ga and H, taken as those isotopes, over all directions, at a g of 2 and in a much greater field. It isn't one line's width, and where one nucleus gives most of it, ESR may see separate lines. In, Ga and Zn count as bonded to O within 2.65, 2.35 and 2.5 Å, and to H within 2.45, 2.2 and 2.25, and H to O within 1.3.", "film's_making": "The film is modelled by 8 cubic, periodic and stoichiometric cells of 180 atoms, with no surface and no hydrogen of their own. A learned potential cooled each from a melt, at 10 K/ps from 1,900 to 700 K, at no pressure. r²SCAN relaxed the cells to zero pressure, though a cube keeps a shear stress of about 1 GPa, and aged them: it put a vacancy (neutral, and +2) or a proton at each O, or a hydride beside each metal atom, relaxed, undid that and relaxed again, and kept any form that was over 0.04 eV lower with no O–O or metal–metal bond. A wider search can still find lower ones. A sputtered or ALD film isn't made so, and its structure may differ.", "known_errors": "Such a form is almost never the stable one, and many sites have none. Of about 2,100, 99% lay over the mean of the two neighbouring charges in HSE06, and a neutral H atom by 1.7 to 3.2 eV. In eight small radicals in r²SCAN, each element's largest principal values were on average within 3% of those of PySCF with all electrons. In another, whose spin lies in a p orbital of O, r²SCAN's isotropic part there was 50% too large, and HSE06's 4%. At a Zn with spin in its d shell, the core's term that is left out can exceed the isotropic coupling. In six defects' cells in r²SCAN, four k-points moved the largest isotropic coupling by at most 3%, though in three the gap closed, so a larger cell, which wasn't tried, might not hold the electron so. LAK's and HSE06's values are at r²SCAN's structure, and would differ at their own. No second code has repeated a film.", "lab_check": "Against the largest principal values at ten nuclei, of interstitial Zn in ZnSe, H in CaF₂, muonium in MgO and the radicals ZnH, GaO and InO, HSE06's median miss was 5%, with eight within 30%, which passes our bars of 15% and three quarters. r²SCAN's was 5%, and LAK's 6%. But the only Ga and In among them, in GaO and InO, were 46 and 68% too small in HSE06, 30 and 44% in r²SCAN, and 10 and 12% in LAK. We found no measured coupling of a vacancy, or in a film.", "series": "Hyperfine couplings: oxygen vacancies in amorphous In–Ga oxide (In:Ga = 1:2)", "cell": {"name": "cell 1, site 152, from a later search", "atoms_with_no_defect": "In24 Ga48 O108", "side_Å": 13.02, "film's_density_g/cm³": 5.82}, "charge": "+1", "metals_about_the_vacant_site_in_the_perfect_film": "InGa2", "electrons": "one more than O²⁻, OH⁻, H⁻ and H₂ need", "spin's_spread": {"r²SCAN": 0.048, "LAK": 0.047, "HSE06": 0.043}, "atom_with_the_most_spin_in_its_sphere": {"r²SCAN": "Ga 52", "LAK": "Ga 52", "HSE06": "Ga 52"}, "nuclei,_which_are_any_H_and_the_atoms_with_the_most_spin_or_contact_density": [{"nucleus": "⁶⁹Ga of atom 52", "neighbours": "O at 1.85, 1.87 and 1.90 Å; nearest metal Ga at 2.90 Å", "from_the_defect_Å": 1.52, "in_the_perfect_film": "O at 1.81, 1.84, 1.85 and 1.86 Å; nearest metal Ga at 2.93 Å", "moved_from_there_Å": 0.4, "spin_in_s,_p_and_d": {"r²SCAN": "0.071 0.083 0.011", "LAK": "0.071 0.081 0.010", "HSE06": "0.073 0.085 0.013"}, "isotropic_coupling_MHz": {"r²SCAN": 1366, "LAK": 1366, "HSE06": 1383}, "principal_values_MHz": {"r²SCAN": [1310, 1311, 1479], "LAK": [1305, 1306, 1486], "HSE06": [1325, 1326, 1499]}}, {"nucleus": "⁶⁹Ga of atom 27", "neighbours": "O at 1.88, 1.90, 1.94 and 2.13 Å; nearest metal In at 3.00 Å", "from_the_defect_Å": 1.93, "in_the_perfect_film": "O at 1.83, 1.91, 1.96, 2.05 and 2.12 Å; nearest metal In at 3.02 Å", "moved_from_there_Å": 0.12, "spin_in_s,_p_and_d": {"r²SCAN": "0.027 0.042 0.012", "LAK": "0.024 0.040 0.012", "HSE06": "0.027 0.044 0.013"}, "isotropic_coupling_MHz": {"r²SCAN": 501, "LAK": 471, "HSE06": 489}, "principal_values_MHz": {"r²SCAN": [469, 472, 563], "LAK": [437, 438, 538], "HSE06": [457, 459, 552]}}, {"nucleus": "¹⁷O of atom 107", "neighbours_(and_how_many_O_each_metal_has)": "Ga at 1.88 Å (4 O), Ga at 2.08 Å (5 O), In at 2.22 Å (5 O), In at 2.35 Å (6 O)", "from_the_defect_Å": 2.41, "in_the_perfect_film": "Ga at 1.96 Å (5 O), Ga at 2.02 Å (5 O), In at 2.17 Å (5 O), In at 2.18 Å (6 O)", "moved_from_there_Å": 0.23, "spin_in_s,_p_and_d": {"r²SCAN": "0.005 0.063 0.000", "LAK": "0.005 0.069 0.000", "HSE06": "0.005 0.059 0.000"}, "isotropic_coupling_MHz": {"r²SCAN": -40.7, "LAK": -43.5, "HSE06": -39.0}, "principal_values_MHz": {"r²SCAN": [-28.0, -28.3, -65.8], "LAK": [-30.6, -30.8, -69.1], "HSE06": [-26.9, -27.2, -62.8]}}, {"nucleus": "¹⁷O of atom 137", "neighbours_(and_how_many_O_each_metal_has)": "Ga at 1.85 Å (3 O), Ga at 1.87 Å (4 O), Ga at 2.06 Å (6 O)", "from_the_defect_Å": 2.7, "in_the_perfect_film": "Ga at 1.84 Å (4 O), Ga at 1.87 Å (4 O), Ga at 2.03 Å (6 O)", "moved_from_there_Å": 0.21, "spin_in_s,_p_and_d": {"r²SCAN": "0.003 0.066 0.000", "LAK": "0.004 0.066 0.000", "HSE06": "0.004 0.062 0.000"}, "isotropic_coupling_MHz": {"r²SCAN": -27.9, "LAK": -31.0, "HSE06": -27.0}, "principal_values_MHz": {"r²SCAN": [-14.3, -14.7, -54.5], "LAK": [-18.0, -18.5, -56.5], "HSE06": [-14.0, -14.3, -52.7]}}, {"nucleus": "⁶⁹Ga of atom 50", "neighbours": "O at 1.84, 1.87, 1.88 and 1.89 Å; nearest metal In at 2.95 Å", "from_the_defect_Å": 4.27, "in_the_perfect_film": "O at 1.81, 1.85, 1.87 and 1.89 Å; nearest metal In at 2.86 Å", "moved_from_there_Å": 0.14, "spin_in_s,_p_and_d": {"r²SCAN": "0.007 0.007 0.001", "LAK": "0.006 0.007 0.001", "HSE06": "0.006 0.007 0.001"}, "isotropic_coupling_MHz": {"r²SCAN": 130, "LAK": 120, "HSE06": 119}, "principal_values_MHz": {"r²SCAN": [125, 125, 140], "LAK": [115, 115, 131], "HSE06": [114, 114, 129]}}, {"nucleus": "¹¹⁵In of atom 2", "neighbours": "O at 2.03, 2.06, 2.08 and 2.14 Å; nearest metal Ga at 3.00 Å", "from_the_defect_Å": 2.37, "in_the_perfect_film": "O at 2.05, 2.05, 2.15, 2.15 and 2.28 Å; nearest metal Ga at 3.02 Å", "moved_from_there_Å": 0.24, "spin_in_s,_p_and_d": {"r²SCAN": "0.004 0.006 0.004", "LAK": "0.002 0.004 0.005", "HSE06": "0.005 0.006 0.004"}, "isotropic_coupling_MHz": {"r²SCAN": 120, "LAK": 66, "HSE06": 125}, "principal_values_MHz": {"r²SCAN": [110, 111, 138], "LAK": [56, 58, 84], "HSE06": [114, 115, 144]}}], "ESR_pattern's_standard_deviation_mT": {"whole": {"r²SCAN": 60.4, "LAK": 58.8, "HSE06": 60.8}, "without_the_nucleus_that_adds_most": {"r²SCAN": 25.6, "LAK": 21.8, "HSE06": 25.2}}, "run_times": ["r²SCAN single point with spin, and hyperfine couplings, in VASP (179 atoms): 1,964 s on 16 vCPUs (AMD EPYC).", "LAK single point with spin, and hyperfine couplings, in VASP (179 atoms): 1,848 s on 16 vCPUs (Intel Xeon).", "HSE06 single point with spin, and hyperfine couplings, in VASP (179 atoms): 4,527 s on 32 vCPUs (AMD EPYC)."]}